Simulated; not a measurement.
{"step": "CH2CCH* → CH2C* + CH*", "face": "Pt(111)", "about": "Part of a network of reactions for the thermal atomic layer deposition of Pt on itself. The slab was cut from the crystal at rev-vdW-DF2's lattice (a = 3.954 Å), and is 6.8 Å thick, with its lowest 50% of atoms held. In rev-vdW-DF2's tests of this slab with Cl, CO and an adatom, a finer k-mesh than the energies' moved an energy of adsorption by up to 0.02 eV (1.5%), a wider cell (where the site was the same) by 0.03 eV (1.7%), and more held layers by 0.04 eV (2.7%), where the percentages are of those energies' mean size.", "method": "Plane-wave PAW DFT in our DFT code. rev-vdW-DF2 made the structures and vibrations, from starts that learned potentials proposed, and r²SCAN+rVV10, optB88-vdW and RPBE are single points on those structures. optB88-vdW is close kin to rev-vdW-DF2, so their agreement shows little, and RPBE has no dispersion, so it binds large fragments too weakly. A star marks what is adsorbed. Each fragment is alone in its cell on a clean face, where a film that grows is crowded and rough. Energies are electronic, with no zero-point energy unless they say so. The slab is Pt76, with its lowest 38 atoms held, in a cell of 1.29 nm² by 22.5 Å, with a dipole correction. Its k-mesh is 2×2 shifted for structures and 3×3 shifted for energies, which are extrapolated from a Gaussian smearing of 0.2 eV. Each energy had a search for lower electronic states. rev-vdW-DF2's also tested for a magnet, and the other methods have spin only where it found one. Wavenumbers are with the slab held still, so by the reduced mass the stretch of a bond to one of its atoms is too low, by up to about half where that atom is much the lighter. Reactants and products are each at their lowest found, and apart, from runs that aren't among those timed here. Atoms count as bonded within 1.22 times the sum of their covalent radii plus 0.1 Å, and hollows of different stacking aren't told apart.", "search": "The learned potential PET-MAD began 18 scans and 40 guesses with the bonds half made, and refined the lowest, which it also tried at 24 other places. Another learned potential climbed from 32 copies of the lowest tops. A second search began from a low pose of CH2CCH* that DFT had relaxed, and DFT also tried pulling that apart. DFT tried 2 of the lowest paths, and a lower one may exist. Moves between sites and conformers are taken to be faster than the step. One calculator jumped between all these structures, which is the likely cause of any warning on its trajectory's energy.", "known_errors": ["Against 15 barriers of small molecules on Ru, Rh, Ir and NiAl, derived from measurements (three are those of functionals that match molecular beams, one of them RPBE), the mean absolute error was 0.41 eV (46% of the mean size) in rev-vdW-DF2, 0.50 (55%) in r²SCAN+rVV10, 0.35 (39%) in optB88-vdW and 0.16 (18%) in RPBE. On average rev-vdW-DF2 put the 7 from the gas 0.56 eV (77%) too low, the 5 splittings on the surface 0.29 eV (31%) too low and the 3 recombinations 0.28 eV (22%) too high. In rev-vdW-DF2, 29 differences between them of over 0.2 eV (0.87 on average) were 58% off, and 86% had the right sign. So rev-vdW-DF2 missed our pass mark (0.2 eV and 25%, with differences under 50% off and 85% right in sign). RPBE met it. Trends between faces are barely tested. No measured case had a halogen, a precursor or a large ligand, or was on Mo or a silicide.", "A random 162 steps were searched again on PET-MAD alone, about three times as hard and from another seed. In rev-vdW-DF2 its top was over 0.1 eV lower (about 14% of a typical barrier) in 24, and that much higher in 11. Only 10 of the lower ones were converged saddles that lead to the products, and those were at most 0.5 eV lower.", "As a test of the program alone, VASP made r²SCAN+rVV10 single points on the same structures for 1099 steps of smaller fragments without spin. Its barriers differed from our DFT code's by a mean 0.004 eV (0.6% of their mean size), and by at most 0.03."], "outcome": "On the lowest proposed path DFT found no saddle, and its start relaxed straight to the products. The top is no stationary point: DFT relaxed it with its reacting coordinates held where PET-MAD's path was highest, and with springs on any other bond within the adsorbate that was about to part.", "top_above_the_reactants_eV": {"rev-vdW-DF2": 1.08, "r²SCAN+rVV10": 1.01, "optB88-vdW": 1.13, "RPBE": 1.13, "range": "0.12 eV, 11% of their mean size (0.12 eV without RPBE)"}, "reaction_energy_eV": {"rev-vdW-DF2": -0.59, "r²SCAN+rVV10": -0.78, "optB88-vdW": -0.55, "RPBE": -0.59, "range": "0.23 eV, 37% of their mean size (0.23 eV without RPBE)", "signs": "agree"}, "rates": {"about": "By transition-state theory, at kT/h over the highest in free energy of the top and the two sides, with no tunnelling, diffusion or count of equivalent paths. Where two fragments meet, a constant is per site, and is to be multiplied by both coverages. The adsorbate's atoms vibrate harmonically on a rigid slab, with imaginary modes and those under 50 cm⁻¹ raised to that, which understates the entropy of what is loosely bound.", "°C": [200, 300, 400], "forward": {"rev-vdW-DF2_zero_point_change_to_the_top_eV": -0.05, "rev-vdW-DF2_prefactor_over_the_top_at_300_°C_per_s": "7.3e+12", "log10_rate_constant_per_s": {"rev-vdW-DF2": [1.9, 3.8, 5.2], "r²SCAN+rVV10": [2.6, 4.4, 5.7], "optB88-vdW": [1.3, 3.4, 4.8], "RPBE": [1.4, 3.4, 4.9], "range": [1.3, 1.0, 0.9], "range_without_RPBE": [1.3, 1.0, 0.9]}}, "backward": {"rev-vdW-DF2_zero_point_change_to_the_top_eV": -0.01, "rev-vdW-DF2_prefactor_over_the_top_at_300_°C_per_s": "7.6e+12", "log10_rate_constant_per_s": {"rev-vdW-DF2": [-4.8, -1.7, 0.5], "r²SCAN+rVV10": [-6.0, -2.7, -0.4], "optB88-vdW": [-4.9, -1.8, 0.4], "RPBE": [-5.3, -2.1, 0.1], "range": [1.2, 1.0, 0.9], "range_without_RPBE": [1.2, 1.0, 0.9]}}}, "in_rev-vdW-DF2": {"apart": {"CH2CCH*": "C to 2 Pt (×2); C to 1 Pt", "CH*": "C to 3 Pt", "CH2C*": "C to 3 Pt; C to 1 Pt"}, "along_the_path": {"top": {"eV_against_the_top_on_the_structures_mesh": 0.0, "parting_C1–C3_Å": 2.31, "bonded": "C to 3 Pt (×2); C to 1 Pt"}, "after": {"eV_against_the_top_on_the_structures_mesh": -0.11, "parting_C1–C3_Å": 2.24, "bonded": "C to 3 Pt (×2); C to 1 Pt"}}, "at_the_top": {"bonds_to_the_slab_Å": {"C1–Pt(s)": [1.89, 1.99, 2.45], "C3–Pt(s)": [1.99, 2.03, 2.04], "C4–Pt(s)": [2.21]}, "own_bonds_Å": {"C1–H2": 1.1, "C3–C4": 1.4, "C4–H5": 1.09, "C4–H6": 1.09}, "bader_charge_e": -0.21, "bader_charges_e": {"C1": -0.2, "H2": 0.12, "C3": -0.24, "C4": -0.04, "H5": 0.08, "H6": 0.08}, "work_function_eV": {"clean": 5.95, "with_it": 5.32}, "d_band_centre_of_the_bonded_atoms_when_clean_eV": -2.18, "largest_move_of_a_slab_atom_Å": 0.3, "wavenumbers_cm-1": "212i 206 282 402 464 495 555 648 692 702 885 910 969 1269 1413 3016 3037 3105", "structure_Å": "C1 0.00 0.00 1.34; H2 -0.11 -0.06 2.43; C3 -1.69 1.57 1.18; C4 -2.28 2.36 2.18; H5 -1.68 3.12 2.70; H6 -3.19 2.03 2.68; Pt(s) -2.19 -0.11 0.24; Pt(s) 0.45 -1.32 0.06; Pt(s) 0.12 1.67 0.26; Pt(s) -2.69 2.96 0.09"}}, "run_times": ["a search for a fragment's poses with the learned potential PET-MAD (82 atoms): 221 s on 16 vCPUs (AMD EPYC).", "a search for a step's saddles with the learned potential PET-MAD, 2 runs (82 atoms): 751 to 957 s each on 16 vCPUs (Intel Xeon).", "rev-vdW-DF2 search for a saddle and its ends in our DFT code, with the learned potential PET-MAD choosing the steps, 3 runs (82 atoms): 982 to 3,085 s each on 16 vCPUs (AMD EPYC, Intel Xeon).", "rev-vdW-DF2 relaxation of a slab in our DFT code (76 atoms): 85 s on 16 vCPUs (Intel Xeon).", "rev-vdW-DF2 single point on a slab in our DFT code, with a search for lower electronic states, 3 runs (76 to 82 atoms): 46 to 973 s each on 16 vCPUs (AMD EPYC, Intel Xeon).", "r²SCAN+rVV10 single point on a slab in our DFT code, with a search for lower electronic states, 2 runs (76 to 82 atoms): 208 to 246 s each on 16 vCPUs (AMD EPYC).", "optB88-vdW single point on a slab in our DFT code, with a search for lower electronic states, 2 runs (76 to 82 atoms): 71 to 144 s each on 16 vCPUs (AMD EPYC, Intel Xeon).", "RPBE single point on a slab in our DFT code, with a search for lower electronic states, 2 runs (76 to 82 atoms): 57 to 78 s each on 16 vCPUs (AMD EPYC).", "searches for saddles and their ends with a learned potential, and not DFT (82 atoms): 18 s on one shared H100.", "rev-vdW-DF2 force constants of an adsorbate by finite differences in our DFT code (82 atoms): 3,721 s on 16 vCPUs (Intel Xeon)."]}